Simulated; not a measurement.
{"formula": "Ni2Pt5Ge", "space_group": "Pbam", "property": "electric field gradients and quadrupole couplings", "method": {"name": "r²SCAN", "program": "our DFT code", "known_error": "These runs use our DFT code's usual PAW data, as the ground state did."}, "notes": ["The gradients are for atoms at rest. Vzz is the tensor's principal value of largest size. A coupling is the size of eQVzz/h, for the isotope's tabulated quadrupole moment Q (Stone, IAEA, INDC(NDS)-0833, 2021). A site's number counts its element's sites in the structure's order.", "Spin–orbit coupling is left out, which can move the gradients at and beside Pt. In our tests it moved some heavy elements' by next to nothing, and Bi's in Bi₂Se₃ by over half.", "The remaining notes are on the crystal's structure and ground state.", "r²SCAN can give a metal moments that are too large, or that the real one lacks, and can choose the wrong order."], "caution": "Some of these results are doubtful; see the notes after them.", "values": {"sites": {"Ni": {"Vzz_1e21_V_per_m2": -4.9, "asymmetry": 0.11, "isotope": "61Ni", "quadrupole_coupling_size_MHz": 19.2, "highest_NQR_line_MHz": 9.63}, "Pt1": {"Vzz_1e21_V_per_m2": 12.2, "asymmetry": 0.46, "Vzz_axis": "at 53° to its shortest bond (to Ni)"}, "Pt2": {"Vzz_1e21_V_per_m2": -7.13, "asymmetry": 0.91}, "Pt3": {"Vzz_1e21_V_per_m2": -5.96, "asymmetry": 0.79, "Vzz_axis": "towards a neighbouring Pt"}, "Ge": {"Vzz_1e21_V_per_m2": 7.73, "asymmetry": 0.47, "isotope": "73Ge", "quadrupole_coupling_size_MHz": 36.6, "highest_NQR_line_MHz": 5.99}}}, "structure": {"cell": {"a": 5.45, "b": 10.542, "c": 3.955}, "sites": [["Ni", "4g", 0.1949, 0.1372, 0], ["Pt", "2b", 0, 0, 0.5], ["Pt", "4g", 0.2066, 0.3909, 0], ["Pt", "4h", 0.0604, 0.738, 0.5], ["Ge", "2d", 0, 0.5, 0.5]], "relaxed_in": "r²SCAN", "starting_structure": "a calculated one from the Alexandria database"}, "ground_state": {"method": "r²SCAN", "program": "our DFT code", "energy_above_hull_meV_per_atom": 34, "magnetic_order": "antiferromagnetic"}, "notes_on_the_results": {"notes": ["At Pt3, a coarser mesh of k-points changes the gradient by 7%.", "By Löwdin's projections in our DFT code, Pt1's d orbitals hold 9.06 electrons, and dxy + dx²−y² − (dxz + dyz)/2 − dz² is −0.07, with z along the axis of Vzz; Pt2's d orbitals hold 9.05 electrons, and dxy + dx²−y² − (dxz + dyz)/2 − dz² is −0.05, with z along the axis of Vzz; Pt3's d orbitals hold 9.06 electrons, and dxy + dx²−y² − (dxz + dyz)/2 − dz² is 0.00, with z along the axis of Vzz. These counts move charge from anions to cations, so they compare only between sites with like neighbours, and to about 0.03 electron. A positive imbalance makes Vzz more positive, but uneven p orbitals, which aren't counted, often outweigh it.", "The gradient at Pt1, Pt2 and Pt3 is what is left of large parts that cancel.", "The gradient at Ni is less sure than the known error says. In our repeats of gradients over 0.3 × 10²¹ V/m² that passed our other checks, our DFT code's and VASP's sizes differed by over a quarter at 17 of 48 sites of Ni, against 4% of the sites of most other elements.", "At Ni and Ge, a coarser mesh of k-points may change the gradient by up to a quarter, or by 0.04 × 10²¹ V/m² where it is small.", "We haven't compared a gradient at Pt1, Pt2 and Pt3 with measurement, so the known error doesn't cover it.", "The gradients are those of the magnetic state, whose order, uneven filling of the orbitals or slight distortion can give a site a gradient or an asymmetry that the structure's symmetry forbids. Where it makes a site's atoms differ, the largest is given. Vzz runs from −7.13 to +7.09 at Pt2, from −5.96 to +5.63 at Pt3 and from −4.90 to −3.97 at Ni. An NQR line leaves out the hyperfine field of that order, which would split it.", "Where the asymmetry is near 1, Vzz's sign and axis say little."]}, "run_times": {"this_property": ["Our DFT code, r²SCAN single point with electric field gradients (32 atoms, 216 k-points, spin-polarised): 4.0 min on 16 vCPUs (Intel Xeon).", "Our DFT code, r²SCAN single point with electric field gradients on a coarser k-mesh as a check (32 atoms, 140 k-points, spin-polarised): 7.4 min on 16 vCPUs (Intel Xeon).", "Our DFT code, r²SCAN single point (32 atoms, 216 k-points, spin-polarised): 5.4 min on 16 vCPUs (Intel Xeon).", "Together these used 4.5 vCPU-hours."]}}